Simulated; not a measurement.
{"material": "amorphous La₀.₈Sc₀.₂O₁.₅ on GaN", "family": "amorphous insulators on GaN and silicon carbide", "design": {"channel": "GaN", "host": "La", "guest": "Sc", "share": 0.2, "nitrogen": 0}, "what": "one periodic stack of amorphous La₀.₈Sc₀.₂O₁.₅ and GaN(0001), with two interfaces", "formula": "Ga120La32Sc8H18N120O69", "method": "Quenched from the melt with the learned potential PET-MAD, and partly relaxed in r²SCAN with the channel's inner planes held. The barriers use this stack's line-up, HSE06 edges for the channel, and dielectric-dependent PBE0 edges for the vibrating glass. The channel is two mirrored halves, whose backs are capped with hydrogen and face each other across a gap.", "check_against_measurements": {"summary": "Barriers for holes were compared with 18 photoemission values from three groups, mostly of simple oxides on GaN. A change of insulator within one group's values was 0.63 eV off, against 1.03 eV for predicting no change, but among the metal oxides alone it was hardly better than predicting no change. Barriers for electrons failed the same check (1.6 eV off, no better than no change), and oxynitrides, the interface's own dipole and the other properties are unchecked.", "properties": {"barrier for holes": {"bar": "missed, with an error in a change of 0.63 eV, where 0.5 was allowed and predicting no change gives 1.03", "least_change_taken_as_resolved": "0.65 eV"}}, "failed": {"barrier for electrons": "an error in a change of 1.63 eV, against a bar of 0.50 and 1.60 for predicting no change"}}, "known_limit": "Against 12 measured cases on GaN and SiC, ten of this method's conduction edges were within about 0.8 eV, as often high as low. MgO's was about 3 eV too low, and that of an oxide of Al and Ti 1.5 eV too high. So a change in the barrier for electrons between insulators was no better than predicting none.", "caveats": ["By our own rule, a cell is partly crystallised if its cations' strongest Bragg peak is over half a perfect crystal's. Glassy ones have 0.15 to 0.4 of it, and some lie between.", "The hybrid's gaps of these glasses can miss those of real films by about 2 eV either way. Silica's is 9.9 eV against a measured 8.9 (Afanas'ev and Stesmans, 2000), and MgO's barriers on GaN are 2.3 eV for holes and 0.1 for electrons, against a measured 1.2 and 2.8 (Supardan and colleagues, 2019)."], "against_photoemission": "This very pair wasn't compared. In the check's La₂O₃ on GaN, the barrier for holes is 0.97 eV below one group's measured value. This design may miss by another amount.", "quench_ps": 13.8, "partly_crystallised": false, "strongest_bragg_peak_of_the_cations": 0.381, "barriers_ev": {"electrons": 2.119, "holes": 0.052}, "r2scan_gap_at_one_k_point_ev": 1.946, "largest_force_left_ev_angstrom": 0.201, "structure_from_learned_potential": {"lattice_angstrom": [[9.567, 5.524, 0.0], [-9.567, 5.524, 0.0], [0.0, 0.0, 47.629]], "sites_fractional": [["Ga", 0.9979, 0.5024, 0.5821], ["Ga", 0.1401, 0.8157, 0.588], ["Ga", 0.0039, 0.9982, 0.5868], ["Ga", 0.1678, 0.3369, 0.5901], ["Ga", 0.3325, 0.6633, 0.5915], ["Ga", 0.3284, 0.1608, 0.5823], ["Ga", 0.4981, 0.4976, 0.5912], ["Ga", 0.6813, 0.8335, 0.5943], ["Ga", 0.497, 0.9919, 0.5896], ["Ga", 0.6622, 0.3258, 0.5902], ["Ga", 0.8423, 0.6633, 0.5866], ["Ga", 0.8268, 0.1672, 0.5892], ["N", 0.1692, 0.6667, 0.575], ["N", 0.3214, 0.9871, 0.5776], ["N", 0.1671, 0.1712, 0.5747], ["N", 0.3343, 0.5001, 0.5761], ["N", 0.5056, 0.8271, 0.5783], ["N", 0.4973, 0.3299, 0.5764], ["N", 0.6697, 0.6617, 0.5779], ["N", 0.8364, 0.0036, 0.5767], ["N", 0.659, 0.1608, 0.5751], ["N", 0.8249, 0.4889, 0.5739], ["N", 0.9939, 0.8341, 0.5713], ["N", 0.9987, 0.3332, 0.5759], ["Ga", 0.1692, 0.668, 0.5336], ["Ga", 0.3325, 0.997, 0.5343], ["Ga", 0.1653, 0.1675, 0.5335], ["Ga", 0.3337, 0.5003, 0.5351], ["Ga", 0.5017, 0.8317, 0.5361], ["Ga", 0.5016, 0.3352, 0.5343], ["Ga", 0.6667, 0.667, 0.5356], ["Ga", 0.8324, 0.9995, 0.5352], ["Ga", 0.666, 0.1662, 0.5345], ["Ga", 0.8309, 0.4985, 0.5331], ["Ga", 0.9996, 0.8338, 0.5321], ["Ga", 0.9998, 0.3315, 0.5341], ["N", 0.0, 0.5, 0.5211], ["N", 0.1667, 0.8333, 0.5211], ["N", 0.0, 0.0, 0.5211], ["N", 0.1667, 0.3333, 0.5211], ["N", 0.3333, 0.6667, 0.5211], ["N", 0.3333, 0.1667, 0.5211], ["N", 0.5, 0.5, 0.5211], ["N", 0.6667, 0.8333, 0.5211], ["N", 0.5, 0.0, 0.5211], ["N", 0.6667, 0.3333, 0.5211], ["N", 0.8333, 0.6667, 0.5211], ["N", 0.8333, 0.1667, 0.5211], ["Ga", 0.0, 0.5, 0.48], ["Ga", 0.1667, 0.8333, 0.48], ["Ga", 0.0, 0.0, 0.48], ["Ga", 0.1667, 0.3333, 0.48], ["Ga", 0.3333, 0.6667, 0.48], ["Ga", 0.3333, 0.1667, 0.48], ["Ga", 0.5, 0.5, 0.48], ["Ga", 0.6667, 0.8333, 0.48], ["Ga", 0.5, 0.0, 0.48], ["Ga", 0.6667, 0.3333, 0.48], ["Ga", 0.8333, 0.6667, 0.48], ["Ga", 0.8333, 0.1667, 0.48], ["N", 0.1667, 0.6667, 0.4666], ["N", 0.3333, 1.0, 0.4666], ["N", 0.1667, 0.1667, 0.4666], ["N", 0.3333, 0.5, 0.4666], ["N", 0.5, 0.8333, 0.4666], ["N", 0.5, 0.3333, 0.4666], ["N", 0.6667, 0.6667, 0.4666], ["N", 0.8333, 1.0, 0.4666], ["N", 0.6667, 0.1667, 0.4666], ["N", 0.8333, 0.5, 0.4666], ["N", 0.0, 0.8333, 0.4666], ["N", 1.0, 0.3333, 0.4666], ["Ga", 0.1667, 0.6667, 0.4255], ["Ga", 0.3333, 1.0, 0.4255], ["Ga", 0.1667, 0.1667, 0.4255], ["Ga", 0.3333, 0.5, 0.4255], ["Ga", 0.5, 0.8333, 0.4255], ["Ga", 0.5, 0.3333, 0.4255], ["Ga", 0.6667, 0.6667, 0.4255], ["Ga", 0.8333, 1.0, 0.4255], ["Ga", 0.6667, 0.1667, 0.4255], ["Ga", 0.8333, 0.5, 0.4255], ["Ga", 0.0, 0.8333, 0.4255], ["Ga", 1.0, 0.3333, 0.4255], ["N", 0.0, 0.5, 0.4121], ["N", 0.1667, 0.8333, 0.4121], ["N", 0.0, 0.0, 0.4121], ["N", 0.1667, 0.3333, 0.4121], ["N", 0.3333, 0.6667, 0.4121], ["N", 0.3333, 0.1667, 0.4121], ["N", 0.5, 0.5, 0.4121], ["N", 0.6667, 0.8333, 0.4121], ["N", 0.5, 0.0, 0.4121], ["N", 0.6667, 0.3333, 0.4121], ["N", 0.8333, 0.6667, 0.4121], ["N", 0.8333, 0.1667, 0.4121], ["Ga", 0.0, 0.5, 0.371], ["Ga", 0.1667, 0.8333, 0.371], ["Ga", 0.0, 0.0, 0.371], ["Ga", 0.1667, 0.3333, 0.371], ["Ga", 0.3333, 0.6667, 0.371], ["Ga", 0.3333, 0.1667, 0.371], ["Ga", 0.5, 0.5, 0.371], ["Ga", 0.6667, 0.8333, 0.371], ["Ga", 0.5, 0.0, 0.371], ["Ga", 0.6667, 0.3333, 0.371], ["Ga", 0.8333, 0.6667, 0.371], ["Ga", 0.8333, 0.1667, 0.371], ["N", 0.1667, 0.6667, 0.3575], ["N", 0.3333, 1.0, 0.3575], ["N", 0.1667, 0.1667, 0.3575], ["N", 0.3333, 0.5, 0.3575], ["N", 0.5, 0.8333, 0.3575], ["N", 0.5, 0.3333, 0.3575], ["N", 0.6667, 0.6667, 0.3575], ["N", 0.8333, 1.0, 0.3575], ["N", 0.6667, 0.1667, 0.3575], ["N", 0.8333, 0.5, 0.3575], ["N", 0.0, 0.8333, 0.3575], ["N", 1.0, 0.3333, 0.3575], ["H", 0.3333, 1.0, 0.3361], ["H", 0.1667, 0.1667, 0.3361], ["H", 0.3333, 0.5, 0.3361], ["H", 0.5, 0.8333, 0.3361], ["H", 0.6667, 0.6667, 0.3361], ["H", 0.6667, 0.1667, 0.3361], ["H", 0.8333, 0.5, 0.3361], ["H", 0.0, 0.8333, 0.3361], ["H", 1.0, 0.3333, 0.3361], ["Ga", 0.9996, 0.4985, 0.0097], ["Ga", 0.1556, 0.8252, 0.9982], ["Ga", 0.0018, 0.0107, 0.9931], ["Ga", 0.1747, 0.3408, 0.9994], ["Ga", 0.3358, 0.6718, 0.0002], ["Ga", 0.3297, 0.1613, 0.999], ["Ga", 0.5003, 0.5021, 0.9988], ["Ga", 0.6782, 0.8347, 0.9997], ["Ga", 0.5077, 0.999, 0.9984], ["Ga", 0.6582, 0.3326, 0.9997], ["Ga", 0.8365, 0.6737, 0.0105], ["Ga", 0.8376, 0.1713, 0.998], ["N", 0.1656, 0.6673, 0.0145], ["N", 0.332, 0.9911, 0.0114], ["N", 0.1659, 0.1684, 0.0121], ["N", 0.3375, 0.5066, 0.0135], ["N", 0.5083, 0.8346, 0.013], ["N", 0.494, 0.3323, 0.0134], ["N", 0.6653, 0.6638, 0.0154], ["N", 0.8393, 0.0067, 0.012], ["N", 0.6697, 0.1708, 0.0123], ["N", 0.8319, 0.5008, 0.0138], ["N", 0.0015, 0.8446, 0.0128], ["N", 0.0033, 0.3337, 0.0142], ["Ga", 0.1697, 0.6696, 0.0558], ["Ga", 0.3343, 0.9995, 0.0534], ["Ga", 0.1663, 0.1663, 0.0533], ["Ga", 0.3338, 0.5005, 0.0543], ["Ga", 0.5017, 0.8343, 0.0541], ["Ga", 0.4981, 0.333, 0.0542], ["Ga", 0.6628, 0.6661, 0.0561], ["Ga", 0.8353, 0.001, 0.0534], ["Ga", 0.6671, 0.1663, 0.0538], ["Ga", 0.8308, 0.4977, 0.0568], ["Ga", 0.0044, 0.8396, 0.055], ["Ga", 0.0005, 0.3298, 0.0556], ["N", 0.0, 0.5, 0.068], ["N", 0.1667, 0.8333, 0.068], ["N", 0.0, 0.0, 0.068], ["N", 0.1667, 0.3333, 0.068], ["N", 0.3333, 0.6667, 0.068], ["N", 0.3333, 0.1667, 0.068], ["N", 0.5, 0.5, 0.068], ["N", 0.6667, 0.8333, 0.068], ["N", 0.5, 0.0, 0.068], ["N", 0.6667, 0.3333, 0.068], ["N", 0.8333, 0.6667, 0.068], ["N", 0.8333, 0.1667, 0.068], ["Ga", 0.0, 0.5, 0.1091], ["Ga", 0.1667, 0.8333, 0.1091], ["Ga", 0.0, 0.0, 0.1091], ["Ga", 0.1667, 0.3333, 0.1091], ["Ga", 0.3333, 0.6667, 0.1091], ["Ga", 0.3333, 0.1667, 0.1091], ["Ga", 0.5, 0.5, 0.1091], ["Ga", 0.6667, 0.8333, 0.1091], ["Ga", 0.5, 0.0, 0.1091], ["Ga", 0.6667, 0.3333, 0.1091], ["Ga", 0.8333, 0.6667, 0.1091], ["Ga", 0.8333, 0.1667, 0.1091], ["N", 0.1667, 0.6667, 0.1225], ["N", 0.3333, 1.0, 0.1225], ["N", 0.1667, 0.1667, 0.1225], ["N", 0.3333, 0.5, 0.1225], ["N", 0.5, 0.8333, 0.1225], ["N", 0.5, 0.3333, 0.1225], ["N", 0.6667, 0.6667, 0.1225], ["N", 0.8333, 1.0, 0.1225], ["N", 0.6667, 0.1667, 0.1225], ["N", 0.8333, 0.5, 0.1225], ["N", 0.0, 0.8333, 0.1225], ["N", 1.0, 0.3333, 0.1225], ["Ga", 0.1667, 0.6667, 0.1636], ["Ga", 0.3333, 1.0, 0.1636], ["Ga", 0.1667, 0.1667, 0.1636], ["Ga", 0.3333, 0.5, 0.1636], ["Ga", 0.5, 0.8333, 0.1636], ["Ga", 0.5, 0.3333, 0.1636], ["Ga", 0.6667, 0.6667, 0.1636], ["Ga", 0.8333, 1.0, 0.1636], ["Ga", 0.6667, 0.1667, 0.1636], ["Ga", 0.8333, 0.5, 0.1636], ["Ga", 0.0, 0.8333, 0.1636], ["Ga", 1.0, 0.3333, 0.1636], ["N", 0.0, 0.5, 0.177], ["N", 0.1667, 0.8333, 0.177], ["N", 0.0, 0.0, 0.177], ["N", 0.1667, 0.3333, 0.177], ["N", 0.3333, 0.6667, 0.177], ["N", 0.3333, 0.1667, 0.177], ["N", 0.5, 0.5, 0.177], ["N", 0.6667, 0.8333, 0.177], ["N", 0.5, 0.0, 0.177], ["N", 0.6667, 0.3333, 0.177], ["N", 0.8333, 0.6667, 0.177], ["N", 0.8333, 0.1667, 0.177], ["Ga", 0.0, 0.5, 0.2181], ["Ga", 0.1667, 0.8333, 0.2181], ["Ga", 0.0, 0.0, 0.2181], ["Ga", 0.1667, 0.3333, 0.2181], ["Ga", 0.3333, 0.6667, 0.2181], ["Ga", 0.3333, 0.1667, 0.2181], ["Ga", 0.5, 0.5, 0.2181], ["Ga", 0.6667, 0.8333, 0.2181], ["Ga", 0.5, 0.0, 0.2181], ["Ga", 0.6667, 0.3333, 0.2181], ["Ga", 0.8333, 0.6667, 0.2181], ["Ga", 0.8333, 0.1667, 0.2181], ["N", 0.1667, 0.6667, 0.2316], ["N", 0.3333, 1.0, 0.2316], ["N", 0.1667, 0.1667, 0.2316], ["N", 0.3333, 0.5, 0.2316], ["N", 0.5, 0.8333, 0.2316], ["N", 0.5, 0.3333, 0.2316], ["N", 0.6667, 0.6667, 0.2316], ["N", 0.8333, 1.0, 0.2316], ["N", 0.6667, 0.1667, 0.2316], ["N", 0.8333, 0.5, 0.2316], ["N", 0.0, 0.8333, 0.2316], ["N", 1.0, 0.3333, 0.2316], ["H", 0.3333, 1.0, 0.253], ["H", 0.1667, 0.1667, 0.253], ["H", 0.3333, 0.5, 0.253], ["H", 0.5, 0.8333, 0.253], ["H", 0.6667, 0.6667, 0.253], ["H", 0.6667, 0.1667, 0.253], ["H", 0.8333, 0.5, 0.253], ["H", 0.0, 0.8333, 0.253], ["H", 1.0, 0.3333, 0.253], ["O", 0.8096, 0.6195, 0.6678], ["La", 0.2111, 0.7755, 0.8565], ["O", 0.9804, 0.6826, 0.6142], ["La", 0.4121, 0.5051, 0.7291], ["O", 0.9921, 0.5615, 0.7114], ["La", 0.9756, 0.1244, 0.6485], ["O", 0.6206, 0.4682, 0.9038], ["O", 0.8935, 0.0301, 0.7373], ["O", 0.0159, 0.0412, 0.9546], ["O", 0.8763, 0.49, 0.9243], ["O", 0.5316, 0.3567, 0.717], ["O", 0.0557, 0.9854, 0.6228], ["La", 0.9128, 0.553, 0.8061], ["O", 0.1765, 0.2201, 0.9047], ["O", 0.454, 0.6671, 0.6781], ["O", 0.044, 0.3702, 0.909], ["La", 0.6445, 0.6792, 0.8793], ["La", 0.3739, 0.8332, 0.6631], ["O", 0.8718, 0.2108, 0.9602], ["O", 0.6531, 0.8873, 0.7682], ["O", 0.0504, 0.2619, 0.8196], ["Sc", 0.7906, 0.8186, 0.7568], ["O", 0.5321, 0.9986, 0.9592], ["O", 0.6464, 0.9901, 0.6791], ["O", 0.223, 0.7377, 0.9047], ["Sc", 0.8671, 0.8204, 0.8246], ["O", 0.3384, 0.3787, 0.8403], ["O", 0.7133, 0.2175, 0.8825], ["La", 0.7625, 0.0511, 0.8617], ["O", 0.4971, 0.993, 0.6277], ["O", 0.9476, 0.7595, 0.7481], ["O", 0.1599, 0.331, 0.6285], ["O", 0.8201, 0.1814, 0.6277], ["Sc", 0.6456, 0.1523, 0.6514], ["La", 0.6933, 0.7945, 0.6789], ["Sc", 0.4292, 0.129, 0.7145], ["O", 0.6565, 0.3605, 0.9621], ["O", 0.4645, 0.146, 0.9135], ["Sc", 0.9713, 0.8092, 0.6471], ["O", 0.7037, 0.0888, 0.8123], ["La", 0.0381, 0.9644, 0.9027], ["Sc", 0.3283, 0.491, 0.652], ["O", 0.3795, 0.9039, 0.7814], ["O", 0.2167, 0.9939, 0.8714], ["O", 0.519, 0.5258, 0.9606], ["O", 0.9492, 0.9885, 0.8598], ["La", 0.1059, 0.5645, 0.9376], ["O", 0.4597, 0.9524, 0.8473], ["La", 0.1671, 0.9246, 0.7798], ["La", 0.226, 0.446, 0.8764], ["La", 0.8934, 0.1393, 0.7834], ["O", 0.1029, 0.7772, 0.9611], ["O", 0.6675, 0.6775, 0.7259], ["Sc", 0.0804, 0.4864, 0.7414], ["O", 0.6239, 0.3239, 0.8333], ["O", 0.2333, 0.0574, 0.7322], ["O", 0.4156, 0.5656, 0.9033], ["La", 0.4751, 0.1494, 0.8655], ["O", 0.8798, 0.3185, 0.7522], ["O", 0.1173, 0.7691, 0.6632], ["O", 0.986, 0.9871, 0.7961], ["O", 0.1565, 0.346, 0.7505], ["La", 0.2259, 0.4739, 0.8015], ["O", 0.1868, 0.3734, 0.9613], ["O", 0.7694, 0.6202, 0.845], ["O", 0.3231, 0.1389, 0.9611], ["O", 0.3177, 0.369, 0.6849], ["La", 0.112, 0.1733, 0.7176], ["O", 0.2961, 0.6417, 0.6295], ["La", 0.8118, 0.4657, 0.8765], ["O", 0.3148, 0.6422, 0.8374], ["O", 0.7482, 0.8437, 0.6307], ["La", 0.5583, 0.1681, 0.7915], ["La", 0.7662, 0.601, 0.9436], ["O", 0.6786, 0.4126, 0.7775], ["La", 0.3204, 0.945, 0.9388], ["O", 0.973, 0.9336, 0.6799], ["La", 0.9392, 0.5045, 0.6639], ["La", 0.5256, 0.7608, 0.9375], ["La", 0.1634, 0.1381, 0.8348], ["La", 0.0908, 0.8243, 0.7092], ["O", 0.6684, 0.3293, 0.6285], ["O", 0.7621, 0.6987, 0.7916], ["O", 0.6644, 0.8916, 0.8974], ["La", 0.7789, 0.1648, 0.7152], ["O", 0.6853, 0.8228, 0.8381], ["O", 0.9861, 0.2422, 0.6888], ["O", 0.3238, 0.7022, 0.9627], ["O", 0.436, 0.5413, 0.7801], ["Sc", 0.0459, 0.2291, 0.9379], ["La", 0.5685, 0.4882, 0.8118], ["La", 0.7594, 0.5036, 0.7345], ["O", 0.4793, 0.4856, 0.6298], ["O", 0.2878, 0.622, 0.7316], ["La", 0.515, 0.8323, 0.8124], ["O", 0.8502, 0.7422, 0.9048], ["O", 0.4739, 0.148, 0.6733], ["La", 0.4067, 0.3323, 0.9302], ["O", 0.3268, 0.124, 0.8041], ["O", 0.0069, 0.5373, 0.8476], ["O", 0.3342, 0.9036, 0.7075], ["O", 0.0927, 0.5698, 0.7792], ["La", 0.4533, 0.8506, 0.7414], ["O", 0.754, 0.3168, 0.6824], ["La", 0.6999, 0.2216, 0.9326], ["O", 0.7117, 0.8086, 0.9632], ["O", 0.5623, 0.1114, 0.7399], ["O", 0.0493, 0.7905, 0.819], ["La", 0.5585, 0.3856, 0.6666]]}, "structure_after_r2scan": {"lattice_angstrom": [[9.567, 5.524, 0.0], [-9.567, 5.524, 0.0], [0.0, 0.0, 47.629]], "sites_fractional": [["Ga", 0.9977, 0.5062, 0.5844], ["Ga", 0.1412, 0.8164, 0.5884], ["Ga", 0.0033, 0.9967, 0.5877], ["Ga", 0.1657, 0.3359, 0.5905], ["Ga", 0.3304, 0.6628, 0.5917], ["Ga", 0.3265, 0.1601, 0.5837], ["Ga", 0.4971, 0.4973, 0.5915], ["Ga", 0.6818, 0.8332, 0.5938], ["Ga", 0.4975, 0.9917, 0.5906], ["Ga", 0.6621, 0.3252, 0.5912], ["Ga", 0.8413, 0.6625, 0.5872], ["Ga", 0.827, 0.1677, 0.5901], ["N", 0.1688, 0.6675, 0.5747], ["N", 0.3224, 0.9881, 0.5777], ["N", 0.1658, 0.1702, 0.5748], ["N", 0.333, 0.4992, 0.5762], ["N", 0.5051, 0.8267, 0.5782], ["N", 0.4965, 0.3288, 0.5768], ["N", 0.6688, 0.6607, 0.5776], ["N", 0.8374, 0.0047, 0.5766], ["N", 0.659, 0.1605, 0.5755], ["N", 0.8237, 0.4885, 0.5742], ["N", 0.9935, 0.833, 0.5717], ["N", 0.9976, 0.3358, 0.5764], ["Ga", 0.1687, 0.6676, 0.5339], ["Ga", 0.3324, 0.997, 0.5349], ["Ga", 0.1654, 0.1675, 0.534], ["Ga", 0.3335, 0.5002, 0.5355], ["Ga", 0.5015, 0.8317, 0.5364], ["Ga", 0.5014, 0.3349, 0.5349], ["Ga", 0.6667, 0.6667, 0.5359], ["Ga", 0.8329, 0.0001, 0.5355], ["Ga", 0.6659, 0.1662, 0.5351], ["Ga", 0.8311, 0.4983, 0.5337], ["Ga", 0.9994, 0.8337, 0.5326], ["Ga", 0.9996, 0.3325, 0.5349], ["N", 0.0, 0.5, 0.5211], ["N", 0.1667, 0.8333, 0.5211], ["N", 0.0, 0.0, 0.5211], ["N", 0.1667, 0.3333, 0.5211], ["N", 0.3333, 0.6667, 0.5211], ["N", 0.3333, 0.1667, 0.5211], ["N", 0.5, 0.5, 0.5211], ["N", 0.6667, 0.8333, 0.5211], ["N", 0.5, 0.0, 0.5211], ["N", 0.6667, 0.3333, 0.5211], ["N", 0.8333, 0.6667, 0.5211], ["N", 0.8333, 0.1667, 0.5211], ["Ga", 0.0, 0.5, 0.48], ["Ga", 0.1667, 0.8333, 0.48], ["Ga", 0.0, 0.0, 0.48], ["Ga", 0.1667, 0.3333, 0.48], ["Ga", 0.3333, 0.6667, 0.48], ["Ga", 0.3333, 0.1667, 0.48], ["Ga", 0.5, 0.5, 0.48], ["Ga", 0.6667, 0.8333, 0.48], ["Ga", 0.5, 0.0, 0.48], ["Ga", 0.6667, 0.3333, 0.48], ["Ga", 0.8333, 0.6667, 0.48], ["Ga", 0.8333, 0.1667, 0.48], ["N", 0.1667, 0.6667, 0.4666], ["N", 0.3333, 1.0, 0.4666], ["N", 0.1667, 0.1667, 0.4666], ["N", 0.3333, 0.5, 0.4666], ["N", 0.5, 0.8333, 0.4666], ["N", 0.5, 0.3333, 0.4666], ["N", 0.6667, 0.6667, 0.4666], ["N", 0.8333, 1.0, 0.4666], ["N", 0.6667, 0.1667, 0.4666], ["N", 0.8333, 0.5, 0.4666], ["N", 0.0, 0.8333, 0.4666], ["N", 1.0, 0.3333, 0.4666], ["Ga", 0.1667, 0.6667, 0.4255], ["Ga", 0.3333, 1.0, 0.4255], ["Ga", 0.1667, 0.1667, 0.4255], ["Ga", 0.3333, 0.5, 0.4255], ["Ga", 0.5, 0.8333, 0.4255], ["Ga", 0.5, 0.3333, 0.4255], ["Ga", 0.6667, 0.6667, 0.4255], ["Ga", 0.8333, 1.0, 0.4255], ["Ga", 0.6667, 0.1667, 0.4255], ["Ga", 0.8333, 0.5, 0.4255], ["Ga", 0.0, 0.8333, 0.4255], ["Ga", 1.0, 0.3333, 0.4255], ["N", 0.0, 0.5, 0.4121], ["N", 0.1667, 0.8333, 0.4121], ["N", 0.0, 0.0, 0.4121], ["N", 0.1667, 0.3333, 0.4121], ["N", 0.3333, 0.6667, 0.4121], ["N", 0.3333, 0.1667, 0.4121], ["N", 0.5, 0.5, 0.4121], ["N", 0.6667, 0.8333, 0.4121], ["N", 0.5, 0.0, 0.4121], ["N", 0.6667, 0.3333, 0.4121], ["N", 0.8333, 0.6667, 0.4121], ["N", 0.8333, 0.1667, 0.4121], ["Ga", 0.0, 0.5, 0.371], ["Ga", 0.1667, 0.8333, 0.371], ["Ga", 0.0, 0.0, 0.371], ["Ga", 0.1667, 0.3333, 0.371], ["Ga", 0.3333, 0.6667, 0.371], ["Ga", 0.3333, 0.1667, 0.371], ["Ga", 0.5, 0.5, 0.371], ["Ga", 0.6667, 0.8333, 0.371], ["Ga", 0.5, 0.0, 0.371], ["Ga", 0.6667, 0.3333, 0.371], ["Ga", 0.8333, 0.6667, 0.371], ["Ga", 0.8333, 0.1667, 0.371], ["N", 0.1667, 0.6667, 0.3575], ["N", 0.3333, 1.0, 0.3575], ["N", 0.1667, 0.1667, 0.3575], ["N", 0.3333, 0.5, 0.3575], ["N", 0.5, 0.8333, 0.3575], ["N", 0.5, 0.3333, 0.3575], ["N", 0.6667, 0.6667, 0.3575], ["N", 0.8333, 1.0, 0.3575], ["N", 0.6667, 0.1667, 0.3575], ["N", 0.8333, 0.5, 0.3575], ["N", 0.0, 0.8333, 0.3575], ["N", 1.0, 0.3333, 0.3575], ["H", 0.3333, 1.0, 0.3361], ["H", 0.1667, 0.1667, 0.3361], ["H", 0.3333, 0.5, 0.3361], ["H", 0.5, 0.8333, 0.3361], ["H", 0.6667, 0.6667, 0.3361], ["H", 0.6667, 0.1667, 0.3361], ["H", 0.8333, 0.5, 0.3361], ["H", 0.0, 0.8333, 0.3361], ["H", 1.0, 0.3333, 0.3361], ["Ga", 0.0011, 0.4999, 0.0091], ["Ga", 0.16, 0.8299, 0.9968], ["Ga", 0.0023, 0.013, 0.9933], ["Ga", 0.1755, 0.3424, 0.999], ["Ga", 0.3373, 0.673, 0.9999], ["Ga", 0.331, 0.1635, 0.998], ["Ga", 0.501, 0.5026, 0.9989], ["Ga", 0.6793, 0.8358, 0.9998], ["Ga", 0.508, 0.0007, 0.9972], ["Ga", 0.6596, 0.3336, 0.9999], ["Ga", 0.8375, 0.6755, 0.0097], ["Ga", 0.8385, 0.1726, 0.9978], ["N", 0.1665, 0.6699, 0.014], ["N", 0.3338, 0.9943, 0.0113], ["N", 0.1675, 0.1705, 0.0121], ["N", 0.3383, 0.5078, 0.0137], ["N", 0.5094, 0.8369, 0.0129], ["N", 0.4948, 0.3328, 0.0136], ["N", 0.6666, 0.6648, 0.0156], ["N", 0.8402, 0.0082, 0.0124], ["N", 0.6705, 0.1714, 0.0124], ["N", 0.8336, 0.5028, 0.0142], ["N", 0.0036, 0.8456, 0.0124], ["N", 0.0045, 0.3353, 0.0144], ["Ga", 0.1698, 0.6701, 0.0551], ["Ga", 0.3347, 1.0, 0.0528], ["Ga", 0.1667, 0.1668, 0.0529], ["Ga", 0.3339, 0.5007, 0.0541], ["Ga", 0.502, 0.8349, 0.0536], ["Ga", 0.4978, 0.3328, 0.0539], ["Ga", 0.6631, 0.6661, 0.0558], ["Ga", 0.8354, 0.0015, 0.0532], ["Ga", 0.6669, 0.166, 0.0534], ["Ga", 0.831, 0.4981, 0.0563], ["Ga", 0.0048, 0.8399, 0.0544], ["Ga", 0.0006, 0.3301, 0.0552], ["N", 0.0, 0.5, 0.068], ["N", 0.1667, 0.8333, 0.068], ["N", 0.0, 0.0, 0.068], ["N", 0.1667, 0.3333, 0.068], ["N", 0.3333, 0.6667, 0.068], ["N", 0.3333, 0.1667, 0.068], ["N", 0.5, 0.5, 0.068], ["N", 0.6667, 0.8333, 0.068], ["N", 0.5, 0.0, 0.068], ["N", 0.6667, 0.3333, 0.068], ["N", 0.8333, 0.6667, 0.068], ["N", 0.8333, 0.1667, 0.068], ["Ga", 0.0, 0.5, 0.1091], ["Ga", 0.1667, 0.8333, 0.1091], ["Ga", 0.0, 0.0, 0.1091], ["Ga", 0.1667, 0.3333, 0.1091], ["Ga", 0.3333, 0.6667, 0.1091], ["Ga", 0.3333, 0.1667, 0.1091], ["Ga", 0.5, 0.5, 0.1091], ["Ga", 0.6667, 0.8333, 0.1091], ["Ga", 0.5, 0.0, 0.1091], ["Ga", 0.6667, 0.3333, 0.1091], ["Ga", 0.8333, 0.6667, 0.1091], ["Ga", 0.8333, 0.1667, 0.1091], ["N", 0.1667, 0.6667, 0.1225], ["N", 0.3333, 1.0, 0.1225], ["N", 0.1667, 0.1667, 0.1225], ["N", 0.3333, 0.5, 0.1225], ["N", 0.5, 0.8333, 0.1225], ["N", 0.5, 0.3333, 0.1225], ["N", 0.6667, 0.6667, 0.1225], ["N", 0.8333, 1.0, 0.1225], ["N", 0.6667, 0.1667, 0.1225], ["N", 0.8333, 0.5, 0.1225], ["N", 0.0, 0.8333, 0.1225], ["N", 1.0, 0.3333, 0.1225], ["Ga", 0.1667, 0.6667, 0.1636], ["Ga", 0.3333, 1.0, 0.1636], ["Ga", 0.1667, 0.1667, 0.1636], ["Ga", 0.3333, 0.5, 0.1636], ["Ga", 0.5, 0.8333, 0.1636], ["Ga", 0.5, 0.3333, 0.1636], ["Ga", 0.6667, 0.6667, 0.1636], ["Ga", 0.8333, 1.0, 0.1636], ["Ga", 0.6667, 0.1667, 0.1636], ["Ga", 0.8333, 0.5, 0.1636], ["Ga", 0.0, 0.8333, 0.1636], ["Ga", 1.0, 0.3333, 0.1636], ["N", 0.0, 0.5, 0.177], ["N", 0.1667, 0.8333, 0.177], ["N", 0.0, 0.0, 0.177], ["N", 0.1667, 0.3333, 0.177], ["N", 0.3333, 0.6667, 0.177], ["N", 0.3333, 0.1667, 0.177], ["N", 0.5, 0.5, 0.177], ["N", 0.6667, 0.8333, 0.177], ["N", 0.5, 0.0, 0.177], ["N", 0.6667, 0.3333, 0.177], ["N", 0.8333, 0.6667, 0.177], ["N", 0.8333, 0.1667, 0.177], ["Ga", 0.0, 0.5, 0.2181], ["Ga", 0.1667, 0.8333, 0.2181], ["Ga", 0.0, 0.0, 0.2181], ["Ga", 0.1667, 0.3333, 0.2181], ["Ga", 0.3333, 0.6667, 0.2181], ["Ga", 0.3333, 0.1667, 0.2181], ["Ga", 0.5, 0.5, 0.2181], ["Ga", 0.6667, 0.8333, 0.2181], ["Ga", 0.5, 0.0, 0.2181], ["Ga", 0.6667, 0.3333, 0.2181], ["Ga", 0.8333, 0.6667, 0.2181], ["Ga", 0.8333, 0.1667, 0.2181], ["N", 0.1667, 0.6667, 0.2316], ["N", 0.3333, 1.0, 0.2316], ["N", 0.1667, 0.1667, 0.2316], ["N", 0.3333, 0.5, 0.2316], ["N", 0.5, 0.8333, 0.2316], ["N", 0.5, 0.3333, 0.2316], ["N", 0.6667, 0.6667, 0.2316], ["N", 0.8333, 1.0, 0.2316], ["N", 0.6667, 0.1667, 0.2316], ["N", 0.8333, 0.5, 0.2316], ["N", 0.0, 0.8333, 0.2316], ["N", 1.0, 0.3333, 0.2316], ["H", 0.3333, 1.0, 0.253], ["H", 0.1667, 0.1667, 0.253], ["H", 0.3333, 0.5, 0.253], ["H", 0.5, 0.8333, 0.253], ["H", 0.6667, 0.6667, 0.253], ["H", 0.6667, 0.1667, 0.253], ["H", 0.8333, 0.5, 0.253], ["H", 0.0, 0.8333, 0.253], ["H", 1.0, 0.3333, 0.253], ["O", 0.8044, 0.6177, 0.6669], ["La", 0.2294, 0.7937, 0.8545], ["O", 0.9818, 0.6775, 0.6143], ["La", 0.422, 0.5118, 0.7296], ["O", 0.9941, 0.5584, 0.7105], ["La", 0.972, 0.1188, 0.6498], ["O", 0.6278, 0.476, 0.9032], ["O", 0.9158, 0.0255, 0.7413], ["O", 0.0174, 0.0479, 0.9553], ["O", 0.8823, 0.4993, 0.9239], ["O", 0.5196, 0.3469, 0.7167], ["O", 0.0625, 0.9852, 0.6231], ["La", 0.9293, 0.5888, 0.8023], ["O", 0.1812, 0.2247, 0.9035], ["O", 0.4476, 0.6659, 0.6761], ["O", 0.0424, 0.3717, 0.9094], ["La", 0.645, 0.685, 0.8791], ["La", 0.3647, 0.8297, 0.6643], ["O", 0.8765, 0.2159, 0.9607], ["O", 0.6462, 0.8971, 0.7604], ["O", 0.073, 0.2918, 0.8238], ["Sc", 0.7814, 0.8136, 0.7542], ["O", 0.5335, 0.0048, 0.9586], ["O", 0.6495, 0.9891, 0.679], ["O", 0.2269, 0.6871, 0.8988], ["Sc", 0.8866, 0.8476, 0.8276], ["O", 0.3673, 0.4182, 0.8423], ["O", 0.7252, 0.2354, 0.8822], ["La", 0.765, 0.0621, 0.8632], ["O", 0.4955, 0.9895, 0.6284], ["O", 0.9205, 0.725, 0.7485], ["O", 0.1557, 0.3261, 0.6287], ["O", 0.8194, 0.1784, 0.6284], ["Sc", 0.6451, 0.1468, 0.6536], ["La", 0.6848, 0.7823, 0.6768], ["Sc", 0.4251, 0.1239, 0.715], ["O", 0.6648, 0.3674, 0.9629], ["O", 0.4826, 0.1705, 0.9139], ["Sc", 0.9728, 0.8071, 0.648], ["O", 0.7313, 0.1021, 0.8103], ["La", 0.0352, 0.9649, 0.9064], ["Sc", 0.3233, 0.4894, 0.6518], ["O", 0.3831, 0.9204, 0.7862], ["O", 0.2317, 0.9666, 0.886], ["O", 0.5188, 0.5266, 0.9612], ["O", 0.9625, 0.9988, 0.8625], ["La", 0.1094, 0.5692, 0.9376], ["O", 0.501, 0.9842, 0.8477], ["La", 0.1967, 0.9767, 0.7851], ["La", 0.2355, 0.4862, 0.8775], ["La", 0.9335, 0.1619, 0.785], ["O", 0.1123, 0.7909, 0.9595], ["O", 0.6583, 0.6792, 0.7228], ["Sc", 0.079, 0.4802, 0.7405], ["O", 0.6498, 0.3464, 0.8343], ["O", 0.233, 0.0576, 0.7346], ["O", 0.426, 0.5727, 0.9052], ["La", 0.4919, 0.1689, 0.8653], ["O", 0.8697, 0.3228, 0.7501], ["O", 0.1122, 0.7645, 0.6649], ["O", 0.0274, 0.0309, 0.8036], ["O", 0.1445, 0.3371, 0.7534], ["La", 0.2379, 0.5, 0.803], ["O", 0.1875, 0.3788, 0.9614], ["O", 0.7847, 0.6413, 0.8446], ["O", 0.3246, 0.1448, 0.9603], ["O", 0.3135, 0.3678, 0.6841], ["La", 0.1216, 0.1797, 0.7178], ["O", 0.2854, 0.6374, 0.629], ["La", 0.8302, 0.4835, 0.8739], ["O", 0.3418, 0.6732, 0.8367], ["O", 0.7572, 0.8429, 0.629], ["La", 0.5855, 0.1847, 0.7942], ["La", 0.7648, 0.6026, 0.9429], ["O", 0.6831, 0.4255, 0.7783], ["La", 0.3278, 0.965, 0.9346], ["O", 0.9684, 0.9273, 0.6802], ["La", 0.9308, 0.4982, 0.6644], ["La", 0.5306, 0.7713, 0.9375], ["La", 0.1797, 0.1782, 0.8428], ["La", 0.0755, 0.8151, 0.7122], ["O", 0.671, 0.328, 0.6293], ["O", 0.768, 0.7431, 0.7934], ["O", 0.6667, 0.9025, 0.899], ["La", 0.7663, 0.1309, 0.7197], ["O", 0.6992, 0.8424, 0.8405], ["O", 0.9737, 0.2242, 0.6908], ["O", 0.3267, 0.7057, 0.9629], ["O", 0.4461, 0.5641, 0.7804], ["Sc", 0.0503, 0.2365, 0.9371], ["La", 0.5815, 0.5078, 0.8124], ["La", 0.7581, 0.4676, 0.733], ["O", 0.4774, 0.4851, 0.6299], ["O", 0.2832, 0.6108, 0.7298], ["La", 0.5449, 0.8484, 0.8106], ["O", 0.8448, 0.7491, 0.9056], ["O", 0.4678, 0.1397, 0.6729], ["La", 0.4103, 0.3446, 0.9282], ["O", 0.3496, 0.1443, 0.8153], ["O", 0.0256, 0.5613, 0.844], ["O", 0.3261, 0.9001, 0.7085], ["O", 0.1, 0.5757, 0.7769], ["La", 0.4241, 0.8411, 0.745], ["O", 0.7461, 0.3099, 0.6852], ["La", 0.7126, 0.2375, 0.9318], ["O", 0.716, 0.8108, 0.9639], ["O", 0.5583, 0.1158, 0.7413], ["O", 0.0638, 0.8144, 0.8196], ["La", 0.5497, 0.3767, 0.6668]]}, "definitions": "The barrier for holes is the channel's valence edge less the insulator's, and that for electrons is the insulator's conduction edge less the channel's. By our own rule, the glass's valence edge passes over one filled level for every 20 anions, which in oxides usually puts it 0.2 to 0.7 eV under the highest, and with nitrogen can put it further. Its conduction edge passes over up to as many empty levels that are spread over fewer than ten atoms.", "run_times": ["r²SCAN and HSE06 on the channel's crystal (4 atoms): 11 s on 16 vCPUs (Intel Xeon).", "melt, quench and vibrations of the glass with PET-MAD, 6 runs (100 atoms): 1,864 to 2,225 s each on 4 vCPUs (AMD EPYC).", "r²SCAN relaxation of the glass in the DFT code, 6 runs (100 atoms): 293 to 573 s each on 16 vCPUs (AMD EPYC, Intel Xeon).", "levels of the glass in the DFT code, once with HSE06 and twice with dielectric-dependent PBE0, 6 runs (100 atoms): 297 to 589 s each on 16 vCPUs (AMD EPYC, Intel Xeon).", "melt and quench of the insulator on the channel with PET-MAD, 10 runs (277 atoms): 613 to 1,543 s each on 16 vCPUs (AMD EPYC, Intel Xeon).", "r²SCAN relaxation of the stack in the DFT code, 10 runs (367 atoms): 450 to 1,700 s each on 16 vCPUs (AMD EPYC, Intel Xeon)."]}